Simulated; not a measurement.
{"title": "Later ligand exchange, on amorphous SiO₂ with 4.1 OH per nm²: first Sb(OEt)₃ binds at O–H and loses OEt as EtOH; and in this step the grafted group loses OEt as EtOH to another O–H", "sort": "later ligand exchange", "process": "Steps of this sort occur in a precursor's half-cycle of atomic layer deposition. These molecules and this surface are one of many combinations that were calculated for comparison, and need not be a working process.", "equation": "O–H* + O–Sb(OEt)₂* → (O)₂Sb(OEt)* + EtOH", "notation": "A star marks what is bound to the surface. The atoms before a grafted atom count the surface's hydrogens that its ligands have taken, and it may be bonded to more. OEt is ethoxo.", "surface": "amorphous SiO₂ with 4.1 OH per nm², carrying the product of O–H* + Sb(OEt)₃ → O–Sb(OEt)₂* + EtOH. Its Sb atom is bonded to one O of the face's own", "molecules": ["Sb(OEt)₃, triethoxoantimony", "EtOH, ethanol"], "series": [{"series": "on amorphous SiO₂ with 4.1 OH per nm²: first M(OEt)₃ binds at O–H and loses OEt as EtOH; and in this step the grafted group loses OEt as EtOH to another O–H", "what_changes": "the central atom M", "here": "Sb"}, {"series": "on amorphous SiO₂ with 4.1 OH per nm²: first SbL₃ binds at O–H and loses L as HL; and in this step the grafted group loses L as HL to another O–H", "what_changes": "the ligand L", "here": "OEt"}], "method": {"slab": "The slab was cut from a glass that the learned potential PET-MAD-S 1.6 quenched from the melt, and that r²SCAN+rVV10 relaxed to zero stress. Its lower part is held, and the cut bonds there are capped with H or OH. That potential chose which silanols to condense, and annealed the top, and r²SCAN+rVV10 then chose among several forms. This is one patch of 1.5 nm² of one glass, whose sites differ from each other and from other patches'. It has strained small rings, and hollows about 5 Å deep. The first exchange was kept to silanols with another Si's within 3.2 Å, so that a second is in reach. For this record DFT relaxed all but the 34 held atoms of the slab's 117 (Si₂₉SbC₄H₂₁O₆₂), in a periodic cell of 12.05 by 12.04 Å at 91° (1.45 nm²) that is 27.5 Å high.", "dft": "Plane-wave PAW DFT in our DFT code, with a cutoff of 540 eV (around which the plane waves fade out), the Γ point alone, Gaussian smearing of 0.01 eV and a dipole correction. Each gas is one molecule in a box, at the same cutoff. Structures were converged on r²SCAN+rVV10's own forces, to 0.03 eV/Å unless a doubt says otherwise, by our optimiser, in which a learned potential only chooses the next point. Each energy is then a single point with a search for lower electronic states, magnetic ones included. The values in HSE06-D3(BJ), rev-vdW-DF2, RPBE and ωB97M-V are such single points on r²SCAN+rVV10's structures, and not those methods' own minima or saddles. RPBE has no dispersion term, so can put a state that dispersion binds, as it does a large adsorbed molecule, far too high.", "search": "Paths were searched with the potential PET-MAD (PET-MAD-S 1.6, learned from r²SCAN without spin), with D3(BJ) added. From 4 choices of reacting atoms it relaxed 224 poses with the bonds half made, tried to climb from 32 of them to saddles, and drove the bonds from 20 other starts, and found 48 paths, repeats included. A second learned potential made 188 further searches for saddles. 8 of the lowest paths were then tried in DFT. The record gives one that runs downhill from the gas if there is one, and otherwise the lowest, preferring those without side reactions. Each saddle has a negative curvature in DFT, and was followed down on both sides. A lower path, or another reaction altogether, may exist.", "clusters": "A value “on a cluster” is the slab's in ωB97M-V, plus the named method's less ωB97M-V's on C2H11O4SbSi, which is cut from each structure around the reacting atoms, with H on its 5 cut bonds. A gas is its own cluster. Those runs are our DFT code's, all-electron and scalar-relativistic, with the functionals in x2c-TZVPPall with added diffuse functions, and with no counterpoise correction. CCSD(T) is on restricted Hartree–Fock orbitals, with a frozen core and frozen natural orbitals, in x2c-TZVPPall, and MP2 adds the step to x2c-QZVPPall with diffuse functions, without extrapolating. Whatever the cluster leaves out, such as most of a molecule's binding by dispersion, stays the hybrid's. As a test of the cut, the change from r²SCAN+rVV10 to ωB97M-V in the barrier differs by 0.03 eV between cluster and slab, or 4% of that value.", "zero_point_terms": "They are harmonic, from the vibrations of 14 atoms at and around the reacting bonds, with all the others held. Each is for r²SCAN+rVV10's own states, and needn't suit a method whose value is between others.", "warnings": "The optimiser's points go through the program's interface for dynamics, which can warn of a trajectory's energy whenever the search jumps to an unrelated structure. A real change of electronic state at a given structure shows against its single point, and is then listed as a doubt."}, "known_errors": ["This sort of step missed our check against measurements. Against 4 measured apparent activation energies, of silanes with silica's OH and of water with Al–CH₃, with zero-point terms added, r²SCAN+rVV10 was off by 0.27 eV on average (31% of their mean size), and too low in 2. On the same structures the error was 0.26 eV (30%) in HSE06-D3(BJ), 0.28 eV (33%) in rev-vdW-DF2, 0.48 eV (56%) in RPBE. Of 5 differences over 0.3 eV between those cases, r²SCAN+rVV10 had the right sign in 3, and was off by 0.45 eV (55%) on average. One reference was measured in supercritical CO₂, and one is our slope through two measured rates. No barrier of a metal precursor, or on a nitride, was checked. As a rough test of energies, one molecule's ligand exchanges in r²SCAN+rVV10 released this share of a whole cycle's measured heat, which includes the film's condensation: 72% for Al₂O₃.", "In 97 random steps of this kind, searched with one potential, a second search with twice the tries found a path more than 0.1 eV lower, or one with no barrier, in 16, where barriers averaged 0.9 eV. Three slower ones hadn't ended, and neither search can find a mechanism that wasn't among its routes.", "On our structures, mostly of non-metals, VASP's single points repeated 133 of r²SCAN+rVV10's barriers to 0.008 eV on average (1% of their mean size), and 159 reaction energies to 0.012 eV (1%). A finer k-mesh moved such values by under 0.01 eV on average (under 1%), and by 0.17 eV at most.", "Energies are electronic ones, extrapolated to no smearing, with no zero-point, thermal or entropy terms and no spin–orbit coupling. They hold for this slab and coverage, and the slab's size wasn't varied for this case."], "reacting_bonds": {"site_and_mechanism": "at an OH bonded to one Si, with that group's own hydrogen", "bonds_to_form": ["H97–O112", "Sb101–O96"], "bonds_to_break": ["O96–H97"], "bonds_free_to_break_or_stay": ["Sb101–O112"]}, "outcome": "One saddle was found on the path. The path's largest rise is from the surface before the step to the products apart.", "values": [{"quantity": "barrier", "definition": "The energy of the saddle less that of the surface before the step. The path itself starts 0.36 eV above the latter, and no barrier between those two was calculated.", "eV": {"r²SCAN+rVV10": 0.66, "CCSD(T) on a cluster": 0.84, "HSE06-D3(BJ)": 0.74, "rev-vdW-DF2": 0.61, "RPBE": 0.31, "ωB97M-V": 0.81}, "agreement": "The slab's 4 methods with dispersion span 0.20 eV, or 30% of r²SCAN+rVV10's value.", "zero_point_term_to_add_eV": {"r²SCAN+rVV10": -0.07}}, {"quantity": "reverse barrier", "definition": "The energy of the saddle less that of the path's end.", "eV": {"r²SCAN+rVV10": 0.08, "CCSD(T) on a cluster": 0.14, "HSE06-D3(BJ)": 0.08, "rev-vdW-DF2": 0.05, "RPBE": 0.04, "ωB97M-V": 0.15}, "agreement": "The slab's 4 methods with dispersion span 0.10 eV.", "zero_point_term_to_add_eV": {"r²SCAN+rVV10": -0.1}}, {"quantity": "largest rise", "definition": "Each method's own largest rise from one state to a later one, between the reactants and the products, among the states that it calculated. In r²SCAN+rVV10 it's from the surface before the step to the products apart.", "eV": {"r²SCAN+rVV10": 0.82, "CCSD(T) on a cluster": 0.84, "HSE06-D3(BJ)": 0.8, "rev-vdW-DF2": 0.77, "RPBE": 0.31, "ωB97M-V": 0.81}, "agreement": "The slab's 4 methods with dispersion span 0.05 eV, or 6% of r²SCAN+rVV10's value.", "zero_point_term_to_add_eV": {"r²SCAN+rVV10": -0.04}}, {"quantity": "reaction energy", "definition": "The energy of the products apart less that of the surface before the step. It's negative where the step releases energy. The surface after was relaxed from this path's end, and may not be in its lowest form.", "eV": {"r²SCAN+rVV10": 0.82, "CCSD(T) on a cluster": 0.81, "HSE06-D3(BJ)": 0.8, "rev-vdW-DF2": 0.77, "RPBE": -0.18, "ωB97M-V": 0.77}, "agreement": "The slab's 4 methods with dispersion agree on the sign, and span 0.05 eV, or 6% of r²SCAN+rVV10's value. RPBE, without dispersion, has the opposite sign to r²SCAN+rVV10.", "zero_point_term_to_add_eV": {"r²SCAN+rVV10": -0.04}}, {"quantity": "reaction energy before anything leaves", "definition": "The energy of the path's end less that of the surface before the step.", "eV": {"r²SCAN+rVV10": 0.58, "CCSD(T) on a cluster": 0.7, "HSE06-D3(BJ)": 0.66, "rev-vdW-DF2": 0.56, "RPBE": 0.27, "ωB97M-V": 0.66}, "agreement": "The slab's 4 methods with dispersion agree on the sign, and span 0.10 eV, or 17% of r²SCAN+rVV10's value. RPBE, without dispersion, has the same sign as r²SCAN+rVV10.", "zero_point_term_to_add_eV": {"r²SCAN+rVV10": 0.03}}, {"quantity": "desorption energy of what leaves", "definition": "The energy of the products apart less that of the path's end. It includes the surface's relaxation afterwards, and no barrier to it was searched for.", "eV": {"r²SCAN+rVV10": 0.24, "CCSD(T) on a cluster": 0.11, "HSE06-D3(BJ)": 0.14, "rev-vdW-DF2": 0.21, "RPBE": -0.45, "ωB97M-V": 0.12}, "agreement": "The slab's 4 methods with dispersion agree on the sign, and span 0.12 eV, or 50% of r²SCAN+rVV10's value. RPBE, without dispersion, has the opposite sign to r²SCAN+rVV10.", "zero_point_term_to_add_eV": {"r²SCAN+rVV10": -0.07}}], "rate_constants": {"about": "log₁₀ of rates in s⁻¹ over one saddle at one site, by harmonic transition-state theory. Each takes its method's energies, and r²SCAN+rVV10's quantum vibrations of the atoms that the zero-point terms cover, with those under 50 cm⁻¹ raised to that. The spread is that of the methods with dispersion. It isn't the whole error, since tunnelling, other paths, anharmonic motion and the other atoms' entropy are left out. None is given where a barrier is too low for the theory, or from a molecule that the method binds by under 3kT. They haven't been checked against measurements, and aren't rates of growth or etching.", "tables": [{"of": "From the surface before the step over the saddle. The products lie above this saddle, so the whole step can be far slower.", "rates": [{"celsius": 100, "log10_per_second": {"r²SCAN+rVV10": 4.7, "CCSD(T) on a cluster": 2.3, "HSE06-D3(BJ)": 3.6, "rev-vdW-DF2": 5.3, "RPBE": 9.4, "ωB97M-V": 2.7}, "spread_in_decades": 3.0}, {"celsius": 200, "log10_per_second": {"r²SCAN+rVV10": 6.4, "CCSD(T) on a cluster": 4.5, "HSE06-D3(BJ)": 5.5, "rev-vdW-DF2": 6.9, "RPBE": 10.1, "ωB97M-V": 4.8}, "spread_in_decades": 2.4}, {"celsius": 300, "log10_per_second": {"r²SCAN+rVV10": 7.5, "CCSD(T) on a cluster": 5.9, "HSE06-D3(BJ)": 6.8, "rev-vdW-DF2": 7.9, "RPBE": 10.5, "ωB97M-V": 6.1}, "spread_in_decades": 2.0}, {"celsius": 400, "log10_per_second": {"r²SCAN+rVV10": 8.2, "CCSD(T) on a cluster": 6.9, "HSE06-D3(BJ)": 7.6, "rev-vdW-DF2": 8.6, "RPBE": 10.8, "ωB97M-V": 7.1}, "spread_in_decades": 1.7}]}]}, "notes": ["A separate search over sites and conformers found no product of this equation alone that lies more than 0.05 eV below this path's."], "states": {"about": "All of these are r²SCAN+rVV10's, unless a key names another method. An atom's number is its place in the cell, and a bonded neighbour is any atom within about 1.3 times the sum of the covalent radii, which at a saddle can be a mere contact. Energies count from the surface before the step, with any arriving gas far away. An imaginary wavenumber is from DFT's curvature along a direction that the optimiser's model gave, so its size is a lower limit. A slab's gap and edges are those of the whole thin slab at its k-points, surface states and underside included, so they aren't the material's own. Where a molecule has no bound empty level, its LUMO is a state of its box. The dipole is the whole cell's, and is positive where its positive end is on top.", "in_order": [{"state": "the surface before the step", "is": "a minimum", "energy_eV": 0.0, "lengths_Å": {"H97–O112": 4.82, "Sb101–O96": 4.63, "O96–H97": 0.97, "Sb101–O112": 1.94}, "bonded_neighbours_Å": {"O96": "H97 0.97, Si72 1.63", "H97": "O96 0.97", "Sb101": "O112 1.94, O104 1.96, O100 1.98", "O112": "C111 1.44, Sb101 1.94"}, "bader_charges_e": {"O96": -1.45, "H97": 0.63, "Sb101": 1.94, "O112": -1.18}, "gap_eV": {"r²SCAN+rVV10": 4.89, "HSE06-D3(BJ)": 5.79}, "band_edges_from_the_vacuum_eV": {"r²SCAN+rVV10": {"highest_filled": -7.07, "lowest_empty": -2.18}, "HSE06-D3(BJ)": {"highest_filled": -7.74, "lowest_empty": -1.95}}, "dipole_e_Å": -0.15}, {"state": "the path's start", "is": "a minimum", "energy_eV": 0.36, "lengths_Å": {"H97–O112": 1.87, "Sb101–O96": 2.82, "O96–H97": 0.98, "Sb101–O112": 1.98}}, {"state": "the saddle", "is": "a saddle", "energy_eV": 0.66, "lengths_Å": {"H97–O112": 1.12, "Sb101–O96": 2.51, "O96–H97": 1.32, "Sb101–O112": 2.1}, "angles_deg": {"O96–H97–O112": 147, "Sb101–O112–H97": 87, "H97–O96–Sb101": 66, "O112–Sb101–O96": 60}, "imaginary_wavenumber_per_cm": 346, "bonded_neighbours_Å": {"O96": "Si72 1.61, Sb101 2.51", "H97": "O112 1.12", "Sb101": "O100 1.94, O104 1.97, O112 2.10, O96 2.51", "O112": "H97 1.12, C111 1.45, Sb101 2.10"}, "bader_charges_e": {"O96": -1.52, "H97": 0.64, "Sb101": 1.99, "O112": -1.18}, "gap_eV": {"r²SCAN+rVV10": 5.11, "HSE06-D3(BJ)": 6.06}, "dipole_e_Å": 0.09}, {"state": "the path's end", "is": "a minimum", "energy_eV": 0.58, "lengths_Å": {"H97–O112": 0.98, "Sb101–O96": 2.23, "O96–H97": 1.85, "Sb101–O112": 2.2}, "bonded_neighbours_Å": {"O96": "Si72 1.60, Sb101 2.23", "H97": "O112 0.98", "Sb101": "O100 1.94, O104 2.01, O112 2.20, O96 2.23, Si79 3.21", "O112": "H97 0.98, C111 1.46, Sb101 2.20"}, "bader_charges_e": {"O96": -1.54, "H97": 0.64, "Sb101": 2.01, "O112": -1.16}, "gap_eV": {"r²SCAN+rVV10": 4.68, "HSE06-D3(BJ)": 5.61}, "dipole_e_Å": 0.22}, {"state": "the surface after the step", "is": "a minimum", "lengths_Å": {"Sb101–O96": 2.0}, "bonded_neighbours_Å": {"O96": "Si72 1.61, Sb101 2.00", "Sb101": "O104 1.93, O100 1.97, O96 2.00"}, "bader_charges_e": {"O96": -1.51, "Sb101": 2.01}, "gap_eV": {"r²SCAN+rVV10": 5.32, "HSE06-D3(BJ)": 6.34}, "band_edges_from_the_vacuum_eV": {"r²SCAN+rVV10": {"highest_filled": -7.26, "lowest_empty": -1.94}, "HSE06-D3(BJ)": {"highest_filled": -8.03, "lowest_empty": -1.69}}, "dipole_e_Å": -0.43}, {"state": "the leaving gas", "is": "a molecule of C₂H₆O", "lengths_Å": {"H97–O112": 0.96}, "bonded_neighbours_Å": {"H97": "O112 0.96", "O112": "H97 0.96, C111 1.43"}, "bader_charges_e": {"H97": 0.56, "O112": -1.11}, "homo_lumo_gap_eV": {"r²SCAN+rVV10": 6.35, "HSE06-D3(BJ)": 6.97}}]}, "structures": {"about": "Positions in Å of the reacting groups and the atoms that hold them, with the vacuum along +z. The slab is periodic in its plane, so two bonded atoms may be printed a cell apart. The minima and saddles are r²SCAN+rVV10's.", "the path's start": "Si72 8.19 6.62 14.75; Si79 11.21 6.64 14.88; O96 8.09 5.30 15.72; H97 8.35 5.42 16.66; O100 11.37 5.40 15.89; Sb101 10.39 3.75 16.21; O104 11.86 2.82 17.14; C110 8.65 4.68 20.00; C111 9.13 3.77 18.90; O112 9.58 4.59 17.81; H113 7.81 5.29 19.66; H114 9.44 5.34 20.34; H115 8.30 4.08 20.86; H116 9.97 3.15 19.25; H117 8.34 3.10 18.56", "the saddle": "Si72 8.19 6.53 14.77; Si79 11.18 6.68 14.84; O96 8.23 5.23 15.72; H97 8.62 5.16 16.97; O100 11.33 5.42 15.85; Sb101 10.28 3.81 16.05; O104 11.58 2.90 17.22; C110 8.30 4.93 19.85; C111 8.79 3.97 18.81; O112 9.36 4.72 17.70; H113 7.52 5.58 19.45; H114 9.11 5.56 20.22; H115 7.88 4.38 20.70; H116 9.59 3.33 19.18; H117 7.99 3.33 18.42", "the path's end": "Si72 8.23 6.48 14.76; Si79 11.17 6.71 14.84; O96 8.37 5.17 15.67; H97 8.59 5.03 17.50; O100 11.27 5.47 15.87; Sb101 10.17 3.87 15.94; O104 11.50 2.94 17.13; C110 8.44 4.35 20.11; C111 8.90 3.58 18.90; O112 9.34 4.52 17.87; H113 7.58 4.98 19.87; H114 9.24 4.98 20.50; H115 8.13 3.65 20.89; H116 9.78 2.97 19.11; H117 8.12 2.95 18.48"}, "run_times": ["search for the lowest product with the learned potential PET-MAD and D3(BJ), 2 runs (117 to 126 atoms): 731 to 906 s each on 16 vCPUs (AMD EPYC).", "first guesses at the step's saddles with the learned potential PET-MAD and D3(BJ), 2 runs (117 to 126 atoms): 478 to 615 s each on 16 vCPUs (AMD EPYC).", "relaxations with a learned potential, and not DFT, 2 runs (108 to 117 atoms): 24 to 69 s each on one shared H100.", "checks of the proposed structures with the learned potential PET-MAD and D3(BJ), 3 runs (117 to 126 atoms): 75 to 230 s each on 8 vCPUs (AMD EPYC, Intel Xeon).", "r²SCAN+rVV10 relaxation in our DFT code, with the learned potential PET-MAD choosing the steps, 11 runs (101 to 117 atoms): 30 to 211 s each on 16 vCPUs (AMD EPYC, Intel Xeon).", "r²SCAN+rVV10 single point in our DFT code, with a search for lower electronic states, 14 runs (101 to 117 atoms): 40 to 139 s each on 16 vCPUs (AMD EPYC, AMD EPYC 9755, Intel Xeon).", "r²SCAN+rVV10 relaxation of a molecule in our DFT code, with the learned potential PET-MAD choosing the steps (25 atoms): 63 s on 16 vCPUs (Intel Xeon).", "r²SCAN+rVV10 single point of a molecule in our DFT code, with a search for lower electronic states (25 atoms): 55 s on 16 vCPUs (Intel Xeon Platinum 8488C).", "search for the step's paths with the learned potential PET-MAD and D3(BJ) (117 atoms): 6,740 s on 16 vCPUs (AMD EPYC).", "searches for saddles and their ends with a learned potential, and not DFT, 3 runs (117 atoms): 46 to 141 s each on one shared H100.", "turning groups about their bonds, with no energies: 2 s on 4 vCPUs (Intel Xeon).", "r²SCAN+rVV10 search for saddles and their ends in our DFT code, with the learned potential PET-MAD choosing the steps (117 atoms): 1,421 s on 16 vCPUs (AMD EPYC).", "r²SCAN+rVV10 relaxation of a molecule in our DFT code, with the learned potential PET-MAD choosing the steps, 2 runs (9 atoms): 18 to 31 s each on 8 vCPUs (AMD EPYC).", "r²SCAN+rVV10 single point of a molecule in our DFT code, with a search for lower electronic states, 2 runs (9 atoms): 29 to 31 s each on 8 vCPUs (AMD EPYC).", "rev-vdW-DF2 single point of a molecule in our DFT code, with a search for lower electronic states (9 atoms): 17 s on 8 vCPUs (AMD EPYC).", "RPBE single point of a molecule in our DFT code, with a search for lower electronic states (9 atoms): 13 s on 8 vCPUs (AMD EPYC 9755).", "HSE06-D3(BJ) single point of a molecule in our DFT code, with a search for lower electronic states (9 atoms): 26 s on 8 vCPUs (AMD EPYC 9755).", "ωB97M-V single point of a molecule in our DFT code, with a search for lower electronic states (9 atoms): 45 s on 8 vCPUs (AMD EPYC).", "rev-vdW-DF2 single point in our DFT code, with a search for lower electronic states (117 atoms): 42 s on 16 vCPUs (AMD EPYC).", "RPBE single point in our DFT code, with a search for lower electronic states (117 atoms): 24 s on 16 vCPUs (AMD EPYC).", "HSE06-D3(BJ) single point in our DFT code, with a search for lower electronic states (117 atoms): 26 s on one H100.", "ωB97M-V single point in our DFT code, with a search for lower electronic states (117 atoms): 25 s on one H100.", "rev-vdW-DF2 single points on 3 structures in our DFT code, with a search for lower electronic states (117 atoms): 107 s on 16 vCPUs (AMD EPYC).", "RPBE single points on 3 structures in our DFT code, with a search for lower electronic states (117 atoms): 86 s on 16 vCPUs (AMD EPYC).", "HSE06-D3(BJ) single points on 3 structures in our DFT code, with a search for lower electronic states (117 atoms): 44 s on one H100.", "ωB97M-V single points on 3 structures in our DFT code, with a search for lower electronic states (117 atoms): 76 s on one H100.", "r²SCAN+rVV10 force constants by finite differences in our DFT code, 4 runs (108 to 117 atoms): 210 to 1,003 s each on 16 vCPUs (AMD EPYC, Intel Xeon).", "r²SCAN+rVV10 force constants by finite differences in our DFT code (9 atoms): 340 s on 8 vCPUs (AMD EPYC 9755).", "single points of a molecule or a capped cluster in HSE06-D3(BJ), ωB97M-V, r²SCAN+rVV10, in a triple-zeta basis, in our DFT code, 5 runs (9 to 19 atoms): 4 to 15 s each on 8 vCPUs (AMD EPYC, AMD EPYC 9755).", "CCSD(T) of a molecule or a capped cluster in a triple-zeta basis, with MP2 in a quadruple-zeta one, in our DFT code, 4 runs (10 to 19 atoms): 50 to 101 s each on 16 vCPUs (AMD EPYC, AMD EPYC 9755, Intel Xeon).", "CCSD(T) of a molecule or a capped cluster in a triple-zeta basis, with MP2 in a quadruple-zeta one, in our DFT code (9 atoms): 11 s on 8 vCPUs (AMD EPYC)."]}